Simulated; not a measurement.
{"formula": "Sb2Te3", "space_group": "C2/m", "property": "quasiparticle band gap", "method": {"name": "G₀W₀ from r²SCAN, without phonons or spin–orbit coupling, but for the values that name the coupling", "program": "dft", "known_error": "In our tests on 16 semiconductors with heavy atoms, none an oxide, G₀W₀ from r²SCAN missed the measured band gap by 0.2 eV on average without spin–orbit coupling, and by 0.13 with it."}, "notes": ["For the gap with spin–orbit coupling, each band edge is moved as the coupling moves it in r²SCAN.", "The DFT code gives the quasiparticle levels, and our own scripts extrapolate them in plane waves and k-points and interpolate them onto a denser mesh of k-points.", "Coordinates of k are in the reciprocal axes of the conventional cell."], "values": {"band_gap_eV": 0.53, "gap_type": "indirect", "valence_top_at": "near k = (0.52, 0, −0.05)", "conduction_bottom_at": "near k = (0.05, 0, 0.2)", "least_direct_gap_eV": 0.62, "least_direct_gap_at": "near k = (0.72, 0, −0.13)", "numerical_error_eV": 0.06, "quasiparticle_weight_at_valence_top": 0.74, "quasiparticle_weight_at_conduction_bottom": 0.76, "gap_between_the_same_states_in_r²SCAN_eV": 0.34, "band_gap_with_spin_orbit_eV": 0.43, "conduction_bottom_with_spin_orbit_at": "near k = (0.79, 0, −0.15)", "least_direct_gap_with_spin_orbit_eV": 0.5}, "measured": ["Measured on Sb2Te3 (phase not stated): band gap 0.3 eV (approximate value, p-type).", "Measured on Sb2Te3 (R-3m): band gap 0.3 eV (300 K)."], "structure": {"cell": {"a": 15.457, "b": 4.247, "c": 10.175, "beta": 95.4}, "sites": [["Sb", "4i", 0.0185, 0, 0.2855], ["Sb", "4i", 0.2352, 0, 0.6837], ["Te", "4i", 0.1698, 0, 0.1454], ["Te", "4i", 0.3638, 0, 0.5035], ["Te", "4i", 0.427, 0, 0.1381]], "relaxed_in": "r²SCAN+rVV10", "starting_structure": "a calculated one from the Materials Project"}, "ground_state": {"method": "r²SCAN+rVV10", "program": "dft", "energy_above_hull_meV_per_atom": 35, "band_gap_eV": 0.33, "band_gap_with_spin_orbit_eV": 0.22, "magnetic_order": "none"}, "notes_on_the_results": {"notes": ["G₀W₀ starts from r²SCAN without rVV10, whose gap on this structure is 0.34 eV.", "At their nearest, the two edges' k-points lie 0.23 Å⁻¹ apart.", "On 24 k-points, with the screening and the empty bands cut off at 100 eV, G₀W₀'s gap is an unconverged 0.46 eV. Extrapolating the mesh, from 10 and 24 points, changes that by +0.02 eV. Extrapolating the basis, by runs with harder PAW files and cutoffs of up to 260 eV on a coarser mesh, and by a remainder that is fitted to higher cutoffs in small cells, changes it by +0.05 eV. An edge lies between the mesh's points, where the correction is interpolated. The numerical error is about ±0.06 eV, mostly from the basis.", "With the coupling, r²SCAN's least direct gap is 0.31 eV. Its bands are taken not to be inverted, since the states on the gap's two sides don't exchange their weights on the elements.", "The remaining notes are on the crystal's structure and ground state.", "The crystal lies 35 meV per atom above another structure of this formula, a measured one (COD 9007590) in space group R-3m, whose strongest bonds, judged by their lengths, form layers."]}, "run_times": {"this_property": ["G₀W₀@r²SCAN quasiparticle energies with their ground state, 4 runs (10 atoms): from 21 s (3 k-points, 833 bands, 100 eV screening cutoff) to 87 s (3 k-points, 1,690 bands, 165 eV screening cutoff) on 4 vCPUs (AMD EPYC), summing to 3.3 min.", "G₀W₀@r²SCAN quasiparticle energies with their ground state, 2 runs (10 atoms): 38 s (24 k-points, 833 bands, 100 eV screening cutoff) and 80 s (3 k-points, 3,255 bands, 260 eV screening cutoff) on 16 vCPUs (AMD EPYC).", "r²SCAN+rVV10 single point with band energies, 2 runs (10 atoms, 81 k-points): 16 s (bands at 5 k-points) and 20 s (bands at 8 k-points) on 4 vCPUs (AMD EPYC).", "r²SCAN single point, 2 runs (10 atoms): 9 s (36 k-points) and 16 s (120 k-points) on 4 vCPUs (AMD EPYC).", "r²SCAN single point with band energies, 4 runs (10 atoms, 81 k-points): from 7 s (bands at 68 k-points) to 13 s (bands at 132 k-points) on 16 vCPUs (AMD EPYC), summing to 39 s.", "r²SCAN single point with band energies, 4 runs (10 atoms): from 12 s (81 k-points, bands at 3 k-points) to 18 s (81 k-points, bands at 30 k-points) on 4 vCPUs (AMD EPYC), summing to 58 s.", "r²SCAN+SOC single point with band energies, 2 runs (10 atoms, 60 k-points): 21 s (bands at 9 k-points) and 60 s (with a search for the band edges over many further k-points) on 16 vCPUs (AMD EPYC).", "Together these used 85 vCPU-minutes."]}}